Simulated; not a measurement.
{"fragment": "CHOH", "formula": "CH2O", "face": "Al₃Ta(110)", "about": "Part of a network of reactions for the thermal atomic layer deposition of Al3Ta on itself. The slab was cut from the crystal at rev-vdW-DF2's lattice (a = 3.846, c = 8.550 Å), and is 8.1 Å thick, with its lowest 57% of atoms held and Al outermost. In rev-vdW-DF2 it had the lowest surface energy of 23 endings of 9 low-index faces that aren't polar, each in its smallest cell, at chemical potentials midway between those of the film's equilibria with its two neighbouring solids. In rev-vdW-DF2's tests of this slab with Cl, CO and an adatom, a finer k-mesh than the energies' moved an energy of adsorption by up to 0.01 eV (0.7%), a wider cell (where the site was the same) by 0.01 eV (0.6%), and more held layers by 0.04 eV (2.3%), where the percentages are of those energies' mean size.", "method": "Plane-wave PAW DFT. rev-vdW-DF2 made the structures and vibrations, from starts that learned potentials proposed, and r²SCAN+rVV10, optB88-vdW and RPBE are single points on those structures. optB88-vdW is close kin to rev-vdW-DF2, so their agreement shows little, and RPBE has no dispersion, so it binds large fragments too weakly. A star marks what is adsorbed. Each fragment is alone in its cell on a clean face, where a film that grows is crowded and rough. Energies are electronic, with no zero-point energy unless they say so. The slab is Al66Ta18, with its lowest 48 atoms held, in a cell of 1.40 nm² by 25 Å, with a dipole correction. Its k-mesh is 2×2 shifted for structures and 3×3 for energies, which are extrapolated from a Gaussian smearing of 0.2 eV. Each energy had a search for lower electronic states. rev-vdW-DF2's also tested for a magnet, and the other methods have spin only where it found one. Free molecules and solids were relaxed in rev-vdW-DF2 too, in cells and meshes of their own, and each method has one cutoff for them and the slab. Atoms count as bonded within 1.22 times the sum of their covalent radii plus 0.1 Å, and hollows of different stacking aren't told apart. Wavenumbers are with the slab held still, so by the reduced mass the stretch of a bond to one of its atoms is too low, by up to about half where that atom is much the lighter.", "search": "The learned potential PET-MAD relaxed 40 starts, which were made by docking it at random sites. It then tried 16 changes to the lowest. Another learned potential relaxed 96 more starts. DFT relaxed 3 of the proposed structures.", "known_errors": ["Against 9 binding energies of H, O and small molecules on Ru, Rh and Ir, derived from measurements, the mean absolute error was 0.33 eV (29% of the mean size) in rev-vdW-DF2, 0.49 (43%) in r²SCAN+rVV10, 0.33 (29%) in optB88-vdW and 0.29 (25%) in RPBE. In rev-vdW-DF2, all of them were too strong. RPBE's error is mostly that of NH₃ and two alkanes, which it binds too weakly or not at all. In rev-vdW-DF2, 7 differences between them of over 0.2 eV (0.61 on average) were 25% off, and 100% had the right sign. So rev-vdW-DF2 missed our pass mark (0.2 eV and 25%, with differences under 50% off and 85% right in sign). Trends between faces are barely tested. No measured case had a halogen, a precursor or a large ligand, or was on Mo or a compound.", "A random 75 early fragments were searched again, about three times as hard and from another seed. In rev-vdW-DF2 that found a state over 0.1 eV lower (3% of a mean formation energy) in 6 of them, by at most 0.8 eV. The larger ones among them had had about 50 to 65 starts on PET-MAD, where later ones have 112."], "formation_energy_eV": {"reaction": "CH4(g) + H2O(g) → CHOH* + 2 H2(g)", "rev-vdW-DF2": 1.77, "r²SCAN+rVV10": 1.93, "optB88-vdW": 1.7, "RPBE": 2.49, "range": "0.79 eV, 40% of their mean size (0.23 eV without RPBE)", "signs": "agree"}, "in_rev-vdW-DF2": {"bonded": "C to 2 Al and 1 Ta; O to 1 Al", "bonds_to_the_slab_Å": {"C1–Al(s)": [1.97, 2.38], "C1–Ta(s)": [2.31], "O3–Al(s)": [1.9]}, "own_bonds_Å": {"C1–H2": 1.09, "C1–O3": 1.58, "O3–H4": 0.98}, "bader_charge_e": -1.48, "bader_charges_e": {"C1": -0.88, "H2": 0.03, "O3": -1.17, "H4": 0.55}, "work_function_eV": {"clean": 4.01, "with_it": 3.9}, "d_band_centre_of_the_bonded_atoms_when_clean_eV": 0.47, "largest_move_of_a_slab_atom_Å": 0.23, "poses_and_their_eV_above_it_on_the_structures_mesh": [["C to 2 Al and 1 Ta; O to 1 Al", 0.0], ["C to 2 Al", 0.21]], "structure_Å": "C1 0.00 0.00 0.93; H2 -0.51 -0.61 1.68; O3 1.25 0.56 1.72; H4 1.80 -0.21 1.95; Ta(s) 0.33 -0.93 -1.16; Al(s) -1.17 1.35 0.10; Al(s) 1.81 1.25 0.04"}, "run_times": ["a search for a fragment's poses with the learned potential PET-MAD (88 atoms): 144 s on 16 vCPUs (Intel Xeon).", "relaxations with a learned potential, and not DFT (88 atoms): 8 s on one shared H100.", "rev-vdW-DF2 relaxation of a slab, 4 runs (84 to 88 atoms): 35 to 341 s each on 16 vCPUs (AMD EPYC, Intel Xeon).", "rev-vdW-DF2 single point on a slab, with a search for lower electronic states, 3 runs (84 to 88 atoms): 18 to 240 s each on 16 vCPUs (AMD EPYC).", "r²SCAN+rVV10 single point on a slab, with a search for lower electronic states, 2 runs (84 to 88 atoms): 126 to 136 s each on 16 vCPUs (AMD EPYC).", "optB88-vdW single point on a slab, with a search for lower electronic states, 2 runs (84 to 88 atoms): 29 to 102 s each on 16 vCPUs (AMD EPYC).", "RPBE single point on a slab, with a search for lower electronic states, 2 runs (84 to 88 atoms): 28 to 37 s each on 16 vCPUs (AMD EPYC).", "rev-vdW-DF2 force constants of an adsorbate by finite differences in the DFT code (88 atoms): 1,568 s on 16 vCPUs (Intel Xeon)."]}